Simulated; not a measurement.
{"formula": "Sr2PdPt", "space_group": "P2_1/m", "property": "electric field gradients and quadrupole couplings", "method": {"name": "r²SCAN", "program": "our DFT code", "known_error": "These runs use's own PAW data, which differ from the ground state's."}, "notes": ["The gradients are for atoms at rest. Vzz is the tensor's principal value of largest size. A coupling is the size of eQVzz/h, for the isotope's tabulated quadrupole moment Q (Stone, IAEA, INDC(NDS)-0833, 2021). A site's number counts its element's sites in the structure's order.", "Spin–orbit coupling is left out, which can move the gradients at and beside Pt. In our tests it moved some heavy elements' by next to nothing, and Bi's in Bi₂Se₃ by over half.", "We haven't compared a gradient at Pt with measurement, so the known error doesn't cover it."], "caution": "Some of these results are doubtful; see the notes after them.", "values": {"sites": {"Sr1": {"Vzz_1e21_V_per_m2": -1.9, "asymmetry": 0.92, "isotope": "87Sr", "quadrupole_coupling_size_MHz": 14.0, "highest_NQR_line_MHz": 2.17}, "Sr2": {"Vzz_1e21_V_per_m2": -2.55, "asymmetry": 0.1, "isotope": "87Sr", "quadrupole_coupling_size_MHz": 18.8, "highest_NQR_line_MHz": 3.13}, "Pd": {"Vzz_1e21_V_per_m2": 7.21, "asymmetry": 0.56, "isotope": "105Pd", "quadrupole_coupling_size_MHz": 115, "highest_NQR_line_MHz": 32.7}, "Pt": {"Vzz_1e21_V_per_m2": 18.1, "asymmetry": 0.41, "Vzz_axis": "along c"}}}, "structure": {"cell": {"a": 5.987, "b": 4.504, "c": 8.462, "beta": 110.72}, "sites": [["Sr", "2e", 0.2182, 0.25, 0.433], ["Sr", "2e", 0.2228, 0.25, 0.9273], ["Pd", "2e", 0.6436, 0.25, 0.7852], ["Pt", "2e", 0.6426, 0.25, 0.2858]], "relaxed_in": "r²SCAN", "starting_structure": "a calculated one from the Alexandria database"}, "ground_state": {"method": "r²SCAN", "program": "our DFT code", "energy_above_hull_meV_per_atom": 7, "magnetic_order": "none"}, "notes_on_the_results": {"notes": ["By Löwdin's projections in our DFT code, Pt's d orbitals hold 9.23 electrons, and dxy + dx²−y² − (dxz + dyz)/2 − dz² is −0.03, with z along the axis of Vzz. These counts move charge from anions to cations, so they compare only between sites with like neighbours, and to about 0.03 electron. A positive imbalance makes Vzz more positive, but uneven p orbitals, which aren't counted, often outweigh it.", "The gradient at Pd and Pt is what is left of large parts that cancel. In our repeats of gradients over 0.3 × 10²¹ V/m² that passed our other checks, our DFT code's and VASP's sizes differed by over a quarter at 3 of 36 sites of Pd.", "At Sr1, Sr2 and Pd, a coarser mesh of k-points may change the gradient by up to a quarter, or by 0.04 × 10²¹ V/m² where it is small.", "Where the asymmetry is near 1, Vzz's sign and axis say little."]}, "run_times": {"this_property": ["Our DFT code, r²SCAN single point with electric field gradients (8 atoms, 1,936 k-points): 94 s on 16 vCPUs (Intel Xeon).", "Our DFT code, r²SCAN single point with electric field gradients on a coarser k-mesh as a check (8 atoms, 880 k-points): 99 s on 4 vCPUs (Intel Xeon).", "Our DFT code, r²SCAN single point (8 atoms, 420 k-points): 14 s on 16 vCPUs (AMD EPYC).", "Together these used 35 vCPU-minutes."]}}